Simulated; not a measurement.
{"material": "amorphous Hf₇₉Y₂₁ oxide", "family": "amorphous high-κ oxides", "design": {"base": "Hf", "second": "Y", "second_percent": 21, "third": null, "third_percent": 0, "fourth": null, "fourth_percent": 0, "nitrogen": 0}, "nominal_atomic_percent": {"Hf": 27.29, "O": 65.46, "Y": 7.25}, "method": "One cell of this glass, which learned potentials quenched from the melt and DFT then relaxed. One cell's values scatter about the glass's. Springs kept the hot anions from pairing. So fast a quench leaves more disorder than a real glass has, and the composition may really crystallise or unmix. VASP then calculated the cells in r²SCAN+rVV10 at one k-point, without spin. A cell counts as relaxed if no force is over 0.15 eV/Å. A learned potential proposes how the ions follow a strain or a field, and directions in which it slides are pinned. That can leave one cell's modulus a fifth too high. The moduli are Voigt's averages, an upper bound. Neighbours are counted within 1.32 times the cation's usual distance to its three nearest anions, and their means are over the cations. The mean bond length averages each kind of bond's median. The formation energy is from the elements' crystals and molecules, whose runs had their own cutoff and k-meshes, with no correction. The electrons' responses are plain r²SCAN's. The spectrum is of independent electrons on a finer mesh, with the empty bands raised by HSE06's shift. Tauc's line is fitted where α is 30,000 to 200,000 per cm, and no gap is given where it ends well below the cells' lowest transitions. The index is at 633 nm, from ε∞ in a finite field, with that spectrum's dispersion.", "check_against_measurements": {"summary": "Against measurements on dense films and bulk glasses of oxides and oxynitrides, this method's mean error, and its root-mean-square error in a change, were: density 1% low and 5% (45 cases); Young's modulus 18% low and 21% (29 cases); index 1% high and 3% (34 cases); dielectric constant κ 3% low and 37% (76 cases); Tauc gap 13% low and 23% (31 cases, and 1 with no value). Over amorphous materials of all sorts, they were 1% high and 2% for 50 bond lengths, and 1% high and 13% for 53 coordination numbers. No formation energy or thermal conductivity was compared.", "properties": {"density": {"bar": "met", "least_change_taken_as_resolved": "12%"}, "Young's modulus": {"bar": "missed, with an error in a change of 21% (23% among films), against a bar of 11% and 64% for predicting no change", "least_change_taken_as_resolved": "26%"}, "refractive index": {"bar": "missed, with an error in a change of 4.1% among films, against a bar of 3.5% and 19% for predicting no change", "least_change_taken_as_resolved": "7%"}, "dielectric constant κ": {"bar": "missed, with an error in a change of 37% (45% among films), against a bar of 15% and 90% for predicting no change", "least_change_taken_as_resolved": "57%"}, "Tauc gap": {"bar": "missed, with an error in a change of 23%, against a bar of 9% and 39% for predicting no change", "least_change_taken_as_resolved": "26%"}, "mean bond length": {"bar": "missed, with an error in a change of 2.7% among films, against a bar of 2% and 22% for predicting no change", "least_change_taken_as_resolved": "4%"}, "mean coordination number": {"bar": "missed, with an error in a change of 13% (15% among films), against a bar of 10% and 69% for predicting no change", "least_change_taken_as_resolved": "17%"}}}, "atoms_in_the_cell": {"Hf": 27, "O": 63, "Y": 6}, "density_g_per_cm3": 8.72, "youngs_modulus_gpa": 159.775, "mean_coordination": 6.455, "mean_bond_length_angstrom": 2.151, "formation_energy_ev_per_atom": -3.761, "static_dielectric_constant": 19.521, "refractive_index": 2.076, "tauc_gap_ev": 5.394, "bulk_modulus_gpa": 142.482, "shear_modulus_gpa": 60.839, "electronic_dielectric_constant": 4.185, "hse06_gap_between_levels_at_gamma_ev": 5.178, "failures": [], "structure_from_the_learned_potential": {"cubic_cell_side_angstrom": 10.676, "positions_angstrom": {"Hf": [[9.358, 3.101, 1.15], [4.938, 2.855, 5.828], [5.139, 8.553, 8.21], [2.052, 7.656, 2.632], [2.481, 0.355, 3.963], [2.405, 2.094, 1.158], [7.408, 2.881, 8.69], [5.836, 2.245, 0.458], [2.001, 8.194, 9.383], [1.43, 4.768, 0.196], [10.62, 0.669, 5.831], [7.404, 0.688, 3.285], [4.031, 5.95, 5.532], [6.562, 7.027, 0.266], [3.228, 0.416, 7.191], [0.027, 10.131, 0.819], [4.702, 5.269, 9.011], [9.799, 5.965, 9.017], [0.034, 1.326, 9.025], [9.837, 9.188, 3.818], [2.122, 3.513, 7.723], [6.974, 6.142, 6.75], [6.66, 7.796, 3.315], [9.221, 8.913, 7.896], [9.583, 4.047, 6.477], [0.519, 7.118, 6.051], [7.56, 10.091, 0.237]], "O": [[5.082, 5.686, 0.209], [1.473, 2.619, 9.829], [8.696, 7.568, 3.683], [6.393, 1.865, 4.558], [7.261, 9.044, 7.598], [5.336, 4.789, 7.018], [1.241, 1.632, 7.368], [2.759, 4.749, 9.149], [3.817, 1.226, 5.297], [6.582, 9.625, 4.15], [0.86, 7.945, 4.217], [6.497, 2.131, 7.067], [2.476, 8.349, 0.671], [9.432, 4.564, 2.691], [9.158, 9.381, 9.944], [3.233, 9.4, 3.105], [7.723, 3.25, 0.043], [10.092, 4.529, 10.476], [5.752, 3.33, 2.041], [8.77, 0.217, 4.839], [5.905, 8.985, 10.21], [3.341, 9.683, 8.738], [0.689, 3.203, 1.585], [9.631, 0.165, 7.565], [10.459, 2.654, 5.287], [7.028, 1.01, 9.737], [9.37, 2.562, 8.053], [8.937, 6.877, 7.192], [6.287, 6.691, 8.789], [0.889, 10.182, 9.628], [3.102, 4.037, 1.122], [2.412, 6.868, 6.33], [3.241, 6.336, 3.67], [6.251, 6.463, 4.747], [9.859, 1.284, 0.202], [8.305, 2.322, 2.649], [10.653, 5.361, 5.235], [10.062, 8.975, 5.908], [0.073, 8.453, 1.957], [7.037, 5.919, 2.095], [4.962, 10.136, 6.909], [0.468, 0.171, 3.899], [6.271, 0.38, 1.586], [5.124, 7.332, 6.638], [4.971, 4.284, 4.402], [5.517, 3.429, 9.469], [3.697, 7.205, 8.978], [8.513, 6.667, 10.369], [8.151, 4.745, 8.138], [1.15, 5.86, 2.013], [7.573, 8.38, 1.435], [2.469, 2.231, 3.196], [7.876, 4.591, 5.62], [0.352, 4.763, 7.764], [4.067, 1.216, 0.441], [3.774, 2.296, 7.651], [1.849, 10.392, 5.883], [1.693, 0.247, 1.549], [5.117, 7.722, 1.935], [2.917, 4.176, 6.009], [8.962, 10.354, 2.082], [0.854, 6.56, 10.118], [0.336, 7.792, 8.116]], "Y": [[6.889, 0.108, 6.235], [7.281, 4.117, 3.551], [4.594, 5.178, 2.253], [9.405, 6.555, 1.78], [4.212, 9.67, 1.08], [0.862, 4.059, 3.639]]}}, "structure_relaxed_by_dft": {"cubic_cell_side_angstrom": 10.66, "positions_angstrom": {"Hf": [[9.354, 3.104, 1.155], [4.934, 2.855, 5.824], [5.13, 8.546, 8.199], [2.049, 7.649, 2.635], [2.478, 0.351, 3.948], [2.394, 2.09, 1.131], [7.404, 2.888, 8.683], [5.83, 2.231, 0.454], [1.994, 8.181, 9.362], [1.425, 4.769, 0.198], [10.603, 0.659, 5.821], [7.389, 0.7, 3.288], [4.019, 5.94, 5.525], [6.549, 7.007, 0.256], [3.222, 0.423, 7.175], [0.035, 10.113, 0.821], [4.686, 5.263, 9.0], [9.788, 5.956, 8.994], [0.025, 1.319, 9.009], [9.81, 9.175, 3.815], [2.112, 3.503, 7.71], [6.959, 6.137, 6.744], [6.643, 7.789, 3.306], [9.207, 8.9, 7.886], [9.566, 4.042, 6.456], [0.499, 7.109, 6.04], [7.558, 10.068, 0.259]], "O": [[5.052, 5.688, 0.213], [1.471, 2.607, 9.814], [8.677, 7.553, 3.678], [6.375, 1.868, 4.56], [7.244, 9.0, 7.581], [5.316, 4.78, 7.0], [1.242, 1.615, 7.362], [2.748, 4.739, 9.131], [3.809, 1.22, 5.291], [6.579, 9.612, 4.151], [0.852, 7.931, 4.215], [6.493, 2.129, 7.065], [2.454, 8.328, 0.666], [9.422, 4.563, 2.688], [9.154, 9.368, 9.932], [3.228, 9.378, 3.098], [7.716, 3.242, 0.047], [10.074, 4.529, 10.464], [5.755, 3.314, 2.04], [8.757, 0.226, 4.824], [5.908, 8.963, 10.19], [3.335, 9.674, 8.724], [0.693, 3.202, 1.584], [9.594, 0.172, 7.555], [10.452, 2.646, 5.283], [7.035, 1.012, 9.732], [9.365, 2.564, 8.042], [8.935, 6.862, 7.162], [6.277, 6.665, 8.774], [0.887, 10.159, 9.606], [3.099, 4.022, 1.116], [2.39, 6.846, 6.33], [3.236, 6.326, 3.66], [6.233, 6.466, 4.746], [9.859, 1.284, 0.213], [8.297, 2.32, 2.647], [10.631, 5.348, 5.226], [10.04, 8.977, 5.905], [0.072, 8.443, 1.966], [7.021, 5.912, 2.09], [4.961, 10.124, 6.904], [0.465, 0.156, 3.886], [6.258, 0.378, 1.586], [5.1, 7.312, 6.64], [4.967, 4.287, 4.395], [5.517, 3.433, 9.456], [3.695, 7.199, 8.975], [8.502, 6.66, 10.34], [8.143, 4.743, 8.121], [1.15, 5.857, 2.006], [7.577, 8.349, 1.434], [2.462, 2.222, 3.184], [7.85, 4.584, 5.617], [0.351, 4.746, 7.755], [4.063, 1.207, 0.433], [3.771, 2.3, 7.646], [1.841, 10.37, 5.87], [1.711, 0.235, 1.553], [5.112, 7.729, 1.92], [2.897, 4.155, 5.982], [8.94, 10.341, 2.069], [0.854, 6.554, 10.096], [0.329, 7.783, 8.097]], "Y": [[6.886, 0.109, 6.233], [7.279, 4.127, 3.545], [4.585, 5.148, 2.255], [9.393, 6.55, 1.766], [4.196, 9.655, 1.06], [0.895, 4.062, 3.639]]}}, "run_times": ["melt and quench on the learned potential PET-MAD-S 1.6 (with VASP's single points, to correct its pressure), 6 runs (96 to 104 atoms): 4,569 to 9,060 s each on 4 vCPUs (Intel Xeon).", "r²SCAN+rVV10 relaxation in VASP, 6 runs (96 to 104 atoms): 366 to 579 s each on 16 vCPUs (AMD EPYC, Intel Xeon).", "r²SCAN response to a field in VASP, 4 runs (96 to 101 atoms): 817 to 2,131 s each on 16 vCPUs (AMD EPYC, Intel Xeon).", "r²SCAN+rVV10 force constants in VASP, 4 runs (96 to 101 atoms): 874 to 1,037 s each on 16 vCPUs (AMD EPYC).", "r²SCAN+rVV10 elastic constants in VASP, 6 runs (96 to 104 atoms): 970 to 1,853 s each on 16 vCPUs (AMD EPYC, Intel Xeon).", "HSE06 levels in VASP, 4 runs (96 to 101 atoms): 330 to 650 s each on 16 vCPUs (AMD EPYC, Intel Xeon).", "r²SCAN optical spectrum in VASP, 4 runs (96 to 101 atoms): 441 to 854 s each on 16 vCPUs (AMD EPYC, Intel Xeon)."]}